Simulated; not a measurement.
{"property": "core-level binding energies and their shifts (XPS)", "surface": "hydroxylated α-Al₂O₃(0001), with 15.3 bridging OH per nm²", "species": "tBuCOOH (pivalic acid), adsorbed whole. No atom of it is within bonding distance of the surface. It donates 1 hydrogen bond and accepts 2 hydrogen bonds.", "structure_from": "r²SCAN+rVV10 in our DFT code relaxed it, after a search with a learned potential. It's the lowest structure found in which the adsorbate stays whole, and its reactions, which may lead lower, weren't searched for. In that functional it lies at -1.11 eV from the clean slab and the free adsorbate.", "series": ["Core levels after adsorption of the carboxylic acids, RCOOH, on hydroxylated α-Al₂O₃(0001), with 15.3 bridging OH per nm², changing the group R", "Core levels after adsorption of tBuCOOH on hydroxylated crystalline oxides, changing the oxide", "Core levels after adsorption of tBuCOOH on the metals, nitrides and oxides that meet in selective deposition, changing the surface"], "slab": "The slab was cut from the bulk crystal, with 4 Al–O₃–Al layers, of which the lowest is held. Each outer Al was replaced by three H. Its back is bare and relaxed. Here its cell has 49 Al, 86 O, 31 H and 5 C in all, on 1.37 nm², which makes 0.73 of the added species per nm².", "definition": "A binding energy is the energy that takes one electron out of that atom's core shell, with the other electrons relaxed and the nuclei held, as in the main line of an X-ray photoelectron spectrum (XPS). It counts from the clean face's vacuum level, with the substrate's own lines held where they are on the clean face, as spectra are aligned in practice. A measured spectrum counts from the sample's Fermi level, and so lies several eV lower, so it's the distances between the lines here, the substrate's included, that compare with one. A shift is this line less the other, so that a positive one is a higher binding energy. Its initial-state part is the change in the depth of the shell's Kohn–Sham level without a hole, and its final-state part is the rest, which is negative where the hole is better screened. Satellites, multiplets and vibrations are left out.", "method": "Plane-wave PAW DFT in VASP 6.6.1, in r²SCAN, HSE06 and PBEsol, all on that one structure, with a cutoff of 450 eV, real-space projectors, Gaussian smearing of 0.05 eV, the Γ point, and the Coulomb kernel cut off across the vacuum. The PAW files are Al_GW, O, H and C. Each energy is the difference of two self-consistent total energies, with and without the hole (ΔSCF). The hole is spherical and has no spin, and the rest of the core is frozen. The runs have no spin. The electron leaves the slab. Our own classical correction turns the thin slab, with a hole in every cell, into a thick solid with one hole. It treats the hole as a charge in a layered dielectric (after Komsa and Pasquarello, Phys. Rev. Lett. 110, 095505, 2013), whose permittivity is the slab's own answer to a field in r²SCAN. With a hole the bands' fillings are held, with few or no empty bands, so VASP's warnings of too few bands and of their order are expected. The energy is minimised until a step gains under 3 meV, or for at most 16 steps (twice, if those still gain over 30), in PBEsol from the ground state's orbitals, and then in each other functional from the last one's. That aims at the state which grows out of the ground state, though where the hole pulls an empty level down, electrons can drift into it. Charges are Bader's, from critic2, and count the hole's own. They're only a rough guide to a shift, since a hole makes its atom's basin swell, and the border between two atoms of one element moves easily. So a species' gain of Bader electrons overstates what the hole draws from the slab, most of all where its atom is bonded to the surface. A bond here is a distance within about 0.4 Å of the sum of two covalent radii.", "scale": "The calculation gives only differences, so each functional is made to match one measured line of each element, which no shift depends on: O 1s at 539.9 eV in H2O gas (as given by Ozaki et al., 2016); C 1s at 290.84 eV in CH4 gas (as given by Wang and Chong, 2025); Al 2p3/2 at 72.7 eV from the Fermi level in aluminium (as given by Preobrajenski et al., 2021), with HSE06 made to match r²SCAN on AlCl3 gas instead. ", "known_errors": "Our lab check was on OH, water and small molecules on oxides, half of them on TiO₂. r²SCAN missed 14 measured shifts between two lines of one element in one sample by 0.30 eV on average, or 11% of their mean size (HSE06 by 0.31 eV and PBEsol by 0.29 eV), and by 1.1 at most, and had the right sign in 14 of the 14 of 0.2 eV or more. It missed 4 distances between lines of unlike elements by 0.34 eV on average, or 0.16% (HSE06 by 0.26 eV and PBEsol by 0.53 eV), and by 0.5 at most. That met our own marks. The scale of Al is set in a metallic crystal, and carries over to other materials less well. On such scales r²SCAN's binding energies of gases were off from measurements by -0.1 to +0.1 eV for Sn, -1.2 to -0.3 eV for Ti, -1.1 to -0.3 eV for Cr, +0.3 to +0.4 eV for Fe and +0.2 to +0.9 eV for Co (at most 0.3%), and no other element was tested. A distance between such a line and another element's has that error too, and shifts between like compounds should be surer. On the molecules by which we chose the PAW files, r²SCAN's shifts differed on average from those of all-electron PySCF, whose whole core relaxes, by 0.03 eV for O (2%; 8 molecules; 0.05 eV in the final-state part alone), 0.05 eV for C (1%; 10 molecules; 0.03 eV in the final-state part alone) and 0.15 eV for Al (6%; 6 molecules; 0.09 eV in the final-state part alone). In tests on a few insulators and semiconductors, a line moved by 0.03 eV on average and 0.16 at most with the holes twice as far apart, at the same coverage (21 holes, in PBEsol); by 0.03 eV on average and 0.10 at most with a thicker slab (9 holes, in PBEsol); by 0.01 eV on average and 0.08 at most with a finer k-mesh (15 holes, in PBEsol); by 0.03 eV on average and 0.13 at most with a cutoff of 600 eV and exact projectors (9 holes, in r²SCAN). Between our thin slabs of one compound, the distance of the substrate's own lines from each other varies by up to about 0.4 eV (0.7 in SrTiO₃). No shift of a surface species from a free molecule was checked against measurements, and such a one also has the error of the face's vacuum level. The lines are for this coverage, and include the field of the species in the other cells. In three PBEsol tests outside metals, a quarter of the coverage moved a line by 0.14 to 0.37 eV, or 14 to 27% of the species' change to the vacuum level. A line also depends on its structure: bonds 0.02 Å shorter moved one molecule's Hf 4f by 0.22 eV.", "substrate": {"about": "Its own lines are of a hole on one atom near the clean slab's middle, which is only 4 Å under its outermost atoms, moved by their initial-state shifts to the mean of that element's atoms there.", "binding_energy_eV": {"Al 2p3/2": {"r²SCAN": 77.52, "HSE06": 77.42, "PBEsol": 77.28}, "O 1s": {"r²SCAN": 534.24, "HSE06": 534.16, "PBEsol": 534.34}}, "standard_deviation_of_those_atoms'_levels_in_r²SCAN_eV": {"Al": 0.13, "O": 0.04}, "electronic_permittivity_in_the_slab's_middle_in_r²SCAN": 3.1, "change_of_the_vacuum_level_from_the_clean_face's_in_r²SCAN_eV": 0.1}, "lines": [{"line": "O 1s", "atom": "O1", "which_is": "O in tBuCOOH (which has no bond to the surface), bonded to H and C", "atoms_like_it_with_itself": 1, "bond_lengths_ang": {"H": [1.04], "C": [1.32]}, "hydrogen_bonds": ["donated to O, 1.48 Å from the H"], "height_over_the_clean_face's_outermost_heavy_atom_ang": 2.3, "binding_energy_eV": {"r²SCAN": 537.37, "HSE06": 537.35, "PBEsol": 537.35}, "shifts": [{"from": "the substrate's own line", "eV": {"r²SCAN": 3.13, "HSE06": 3.19, "PBEsol": 3.01}, "initial-state_part_in_r²SCAN_eV": 2.47, "final-state_part_in_r²SCAN_eV": 0.66}, {"from": "free tBuCOOH's O bonded to H and C", "eV": {"r²SCAN": -2.45, "HSE06": -2.49, "PBEsol": -2.48}, "initial-state_part_in_r²SCAN_eV": -1.06, "final-state_part_in_r²SCAN_eV": -1.39}], "in_r²SCAN": {"bader_charge_without_and_with_the_hole_e": [-1.28, -0.74], "species'_gain_of_bader_electrons_with_the_hole": 0.12, "correction_for_the_hole's_images_already_included_eV": 2.59}}, {"line": "C 1s", "atom": "C2", "which_is": "C in tBuCOOH (which has no bond to the surface), bonded to 2 O and C", "atoms_like_it_with_itself": 1, "bond_lengths_ang": {"O": [1.23, 1.32], "C": [1.52]}, "height_over_the_clean_face's_outermost_heavy_atom_ang": 2.9, "rerun": "So r²SCAN and HSE06 were run again from r²SCAN's own ground state, which stops sooner, with less of that transfer, and those are the values here. Where a transfer is real, the first value may be the better one. PBEsol's correction for the images takes the new dipole too. At first r²SCAN gave 292.84 eV.", "doubt": "Its energy was slow to settle, probably as electrons drifted into a level that the hole pulls down. So every functional's value may include some or all of that transfer, and a measured line may be split, or lie higher. ", "binding_energy_eV": {"r²SCAN": 293.11, "HSE06": 293.37, "PBEsol": 292.97}, "shifts": [{"from": "free tBuCOOH's C bonded to 2 O and C", "eV": {"r²SCAN": -1.47, "HSE06": -1.46, "PBEsol": -1.53}, "initial-state_part_in_r²SCAN_eV": -0.37, "final-state_part_in_r²SCAN_eV": -1.1}], "in_r²SCAN": {"bader_charge_without_and_with_the_hole_e": [1.61, 0.47], "species'_gain_of_bader_electrons_with_the_hole": 0.12, "correction_for_the_hole's_images_already_included_eV": 2.65}}, {"line": "O 1s", "atom": "O3", "which_is": "O in tBuCOOH (which has no bond to the surface), bonded to C", "atoms_like_it_with_itself": 1, "bond_lengths_ang": {"C": [1.23]}, "hydrogen_bonds": ["accepted from O, 2.27 Å from the H", "accepted from O, 1.84 Å from the H"], "height_over_the_clean_face's_outermost_heavy_atom_ang": 2.6, "binding_energy_eV": {"r²SCAN": 536.38, "HSE06": 536.36, "PBEsol": 536.43}, "shifts": [{"from": "the substrate's own line", "eV": {"r²SCAN": 2.14, "HSE06": 2.2, "PBEsol": 2.09}, "initial-state_part_in_r²SCAN_eV": 1.55, "final-state_part_in_r²SCAN_eV": 0.59}, {"from": "free tBuCOOH's O bonded to C", "eV": {"r²SCAN": -1.46, "HSE06": -1.49, "PBEsol": -1.48}, "initial-state_part_in_r²SCAN_eV": -0.38, "final-state_part_in_r²SCAN_eV": -1.08}], "in_r²SCAN": {"bader_charge_without_and_with_the_hole_e": [-1.24, -0.7], "species'_gain_of_bader_electrons_with_the_hole": 0.09, "correction_for_the_hole's_images_already_included_eV": 2.64}}, {"line": "C 1s", "atom": "C4", "which_is": "C in tBuCOOH (which has no bond to the surface), bonded to 3 H and C", "atoms_like_it_with_itself": 3, "bond_lengths_ang": {"H": [1.09, 1.09, 1.09], "C": [1.53]}, "height_over_the_clean_face's_outermost_heavy_atom_ang": 5.1, "binding_energy_eV": {"r²SCAN": 289.76, "HSE06": 289.79, "PBEsol": 289.73}, "shifts": [{"from": "free tBuCOOH's C bonded to 3 H and C", "eV": {"r²SCAN": -0.93, "HSE06": -0.92, "PBEsol": -0.97}, "initial-state_part_in_r²SCAN_eV": -0.3, "final-state_part_in_r²SCAN_eV": -0.63}], "in_r²SCAN": {"bader_charge_without_and_with_the_hole_e": [0.0, -1.08], "species'_gain_of_bader_electrons_with_the_hole": 0.05, "range_of_the_like_atoms'_initial-state_shifts_from_this_one_eV": [-0.19, 0.07], "correction_for_the_hole's_images_already_included_eV": 2.88}}, {"line": "C 1s", "atom": "C5", "which_is": "C in tBuCOOH (which has no bond to the surface), bonded to 4 C", "atoms_like_it_with_itself": 1, "bond_lengths_ang": {"C": [1.52, 1.52, 1.53, 1.54]}, "height_over_the_clean_face's_outermost_heavy_atom_ang": 4.1, "binding_energy_eV": {"r²SCAN": 290.17, "HSE06": 290.27, "PBEsol": 290.25}, "shifts": [{"from": "free tBuCOOH's C bonded to 4 C", "eV": {"r²SCAN": -1.12, "HSE06": -1.11, "PBEsol": -1.16}, "initial-state_part_in_r²SCAN_eV": -0.37, "final-state_part_in_r²SCAN_eV": -0.75}], "in_r²SCAN": {"bader_charge_without_and_with_the_hole_e": [0.1, -0.98], "species'_gain_of_bader_electrons_with_the_hole": 0.07, "correction_for_the_hole's_images_already_included_eV": 2.79}}], "agreement_of_the_functionals": {"shifts_whose_sign_they_agree_on": 7, "shifts_whose_sign_they_disagree_on": 0, "their_mean_span": "0.07 eV, or 4% of the shifts' mean size"}, "clean_face's_top_atoms'_binding_energies_in_r²SCAN_eV": ["O bonded to H and 2 Al, 0.0 Å deep: 535.89", "O bonded to 4 Al, 2.2 Å deep: 534.48"], "structure": {"about": "In Å, with z along the outward normal. The atoms with lines are numbered, and the rest of the species and the slab's nearest atoms follow.", "cell_ang": [[12.576, 0.0, 0.0], [-6.288, 10.891, 0.0], [0.0, 0.0, 23.0]], "atoms": ["O1 0.00 0.00 0.00", "C2 -1.13 0.31 0.61", "O3 -1.85 1.23 0.24", "C4 -0.31 -0.62 2.78", "C5 -1.47 -0.61 1.77", "C -2.76 -0.14 2.44", "C -1.66 -2.02 1.18", "H -0.16 0.38 3.20", "H 0.61 -0.94 2.31", "H -0.55 -1.30 3.59", "H -3.00 -0.80 3.27", "H -2.65 0.88 2.82", "H -3.59 -0.14 1.73", "H -0.72 -2.41 0.79", "H -2.00 -2.70 1.97", "H -2.40 -2.02 0.38", "H 0.04 0.49 -0.92", "O 0.13 0.93 -2.33", "H -2.37 0.82 -1.48", "H 0.87 1.57 -2.36", "H -1.39 2.68 -1.45", "H -0.28 -1.96 -1.50", "H 2.19 -0.88 -1.48", "Al 0.50 -0.62 -3.27", "O -0.64 -1.71 -2.36", "H -2.77 -1.56 -2.31", "O -2.47 0.50 -2.38", "H -1.40 -3.91 -1.47", "O 2.02 -1.08 -2.40", "O -3.51 -2.18 -2.32", "O -1.56 2.93 -2.37", "Al -1.32 1.46 -3.57", "O 2.95 1.38 -2.35", "H 3.32 1.09 -1.51", "H -4.74 -0.44 -1.51", "O 1.13 3.58 -2.39"]}, "run_times": ["the ground state of a slab in VASP, in PBEsol and then r²SCAN and then HSE06, with its answer to a field (171 atoms): 1,857 s on 16 vCPUs (AMD EPYC).", "a core hole of a slab in VASP, in PBEsol and then r²SCAN and then HSE06, 5 runs (171 atoms): 721 to 1,942 s each on 16 vCPUs (AMD EPYC, Intel Xeon).", "a core hole of a slab in VASP, in r²SCAN and then HSE06 (171 atoms): 1,484 s on 16 vCPUs (AMD EPYC)."]}